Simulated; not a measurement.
{"formula": "Li2CrCl4", "space_group": "C2/m", "property": "dielectric response", "method": {"name": "r²SCAN+U (U = 1 eV on Cr) finite displacements for the vibrations and the Born charges, by forces and Berry phases, and HSE06 perturbation theory for the electronic permittivity, at 0 K, in its magnetic order", "program": "dft", "known_error": "In our tests of this method on magnetic insulators in which HSE06 gave a value, most of them with a U, the electronic permittivity was typically 5% from the measured one (12 crystals, whose mean errors reached 10%), and the static one typically 7% (15, many measured at room temperature, whose mean errors reached 21%)."}, "notes": ["Perturbation theory here doesn't take r²SCAN with spin, so the electronic permittivity is HSE06's, on the same structure.", "The indices and the reflectance, at normal incidence, hold well below the gap and above the vibrations, and the polarisability is by Clausius and Mossotti's relation. A single permittivity is a mean over directions, and the single index and the reflectance follow from the mean electronic permittivity. The principal indices are listed lowest first, and the birefringence is their spread.", "Tensors have x along a and y in the plane of a and b, and a Born tensor is that of the atom at its site's listed position, with a row for each direction of the field. An element's sites are numbered in the structure's order.", "The listed frequencies are harmonic, at Γ and transverse, with each degenerate set given once. Stability away from Γ wasn't calculated.", "The remaining notes are on the crystal's structure and ground state.", "In our tests on five chlorides and bromides, the gap in r²SCAN with a U was up to 1.5 eV too narrow.", "r²SCAN+U can choose the wrong magnetic order, or give one to a crystal that really has none."], "caution": "Some of these results are doubtful; see the notes after them.", "structure": {"cell": {"a": 7.393, "b": 10.086, "c": 3.727, "beta": 93.33}, "sites": [["Li", "4e", 0.25, 0.25, 0], ["Cr", "2c", 0, 0, 0.5], ["Cl", "4h", 0, 0.2396, 0.5], ["Cl", "4i", 0.2427, 0, 0.9558]], "relaxed_in": "r²SCAN+U (U = 1 eV on Cr)", "starting_structure": "a calculated one from the Materials Project"}, "values": {"static_permittivity": null, "electronic_permittivity": 2.96, "ionic_permittivity": null, "refractive_index": 1.72, "principal_refractive_indices": [1.686, 1.723, 1.751], "birefringence": 0.065, "reflectance_below_the_gap": 0.07, "electronic_polarisability_Å3_per_formula_unit": 13.1, "static_permittivity_tensor": null, "electronic_permittivity_tensor": [[2.85, 0, 0.04], [0, 2.97, 0], [0.04, 0, 3.06]], "born_charges_e": [{"site": "Li", "mean": 1.18, "tensor": [[1.16, 0.28, 0.02], [0.32, 1.2, 0.05], [0.02, 0.09, 1.18]]}, {"site": "Cr", "mean": 1.78, "tensor": [[1.45, 0, 0.14], [0, 1.79, 0], [0.14, 0, 2.11]]}, {"site": "Cl1", "mean": -1.03, "tensor": [[-0.95, 0, 0.01], [0, -1.12, 0], [0.02, 0, -1.02]]}, {"site": "Cl2", "mean": -1.04, "tensor": [[-0.93, 0, -0.1], [0, -0.98, 0], [-0.11, 0, -1.21]]}], "infrared_active_frequencies_cm-1": [52, 111, 133, 140, 148, 174, 215, 235, 262, 267, 336, 354], "permittivity_that_each_adds": null, "other_optical_frequencies_cm-1": [97, 109, 124, 194, 207, 253], "highest_polar_longitudinal_frequency_cm-1": 372}, "ground_state": {"method": "r²SCAN+U", "program": "dft", "energy_above_hull_meV_per_atom": 7, "magnetic_order": "antiferromagnetic"}, "notes_on_the_results": {"notes": ["The static permittivity is too unsure to count as a result. It rests on a polar vibration so soft, at 52 cm⁻¹, that a small error in the forces would change it by more than a fifth. As calculated, the static permittivity would be 6.73 along b, and from 7.40 to 61.1 in the plane of a and c, with a mean of 25.1. The polar vibrations' mean frequency, weighted by what each adds and taken over inverse squares, is only roughly 57 cm⁻¹.", "The lowest optical vibration's kinetic energy is 91% Li, and the highest one's 59% Li, 27% Cr and 14% Cl.", "The structure's symmetry forbids piezoelectricity.", "For comparison, the crystal was relaxed again and calculated wholly in PBEsol, with a U of 2.8 eV on Cr. Its volume there is 2.8% smaller. Its gap on the k-mesh is then 1.65 eV. That gives a mean electronic permittivity of 3.31 and a static one of 13.9, with the lowest vibration at 86 cm⁻¹. That relaxation, and any run in PBEsol with phonons or Berry phases, count in this record's times, but not in its values.", "The remaining notes are on the crystal's structure and ground state.", "The crystal lies 7 meV per atom above another structure of this formula, one from the Materials Project in space group C2/c."]}, "run_times": {"this_property": ["r²SCAN+U finite-difference Γ-point phonons with their ground state (14 atoms, 60 k-points, spin-polarised): 3.7 min on 16 vCPUs (Intel Xeon).", "r²SCAN+U single point with Berry-phase polarisation, 4 runs (14 atoms, 4×4×4 k-mesh, spin-polarised): 16 to 44 s each on 4 vCPUs, summing to 2.0 min.", "r²SCAN+U single point with Berry-phase polarisation, 9 runs (14 atoms, 4×4×4 k-mesh, spin-polarised): 11 to 23 s each on 16 vCPUs (Intel Xeon), summing to 2.8 min.", "HSE06 single point (14 atoms, 16 k-points, spin-polarised): 1.7 min on 16 vCPUs (Intel Xeon).", "HSE06 DFPT permittivity and Born charges with their ground state (14 atoms, 16 k-points, further k-points of its own for the field's response, spin-polarised): 3.9 min on 32 vCPUs (Intel Xeon).", "PBEsol+U single point, 4 runs (14 atoms, spin-polarised): from 6 s (3×3×3 k-mesh, light settings) to 17 s (36 k-points) on 4 vCPUs, summing to 39 s.", "PBEsol+U single point (14 atoms, 144 k-points, spin-polarised): 8 s on 16 vCPUs (AMD EPYC).", "PBEsol+U search for the lowest filling of the orbitals, 2 runs (14 atoms, 2×2×2 k-mesh, spin-polarised, light settings): 3 to 4 s each on 4 vCPUs (AMD EPYC).", "PBEsol+U relaxation (14 atoms, 36 k-points, spin-polarised, 7 steps): 11 s on 16 vCPUs (AMD EPYC).", "PBEsol+U single point with band energies, 3 runs (14 atoms, 144 k-points, spin-polarised): from 6 s (bands at 29 k-points) to 10 s (bands at 76 k-points) on 16 vCPUs, summing to 24 s.", "PBEsol+U DFPT Γ-point phonons, permittivity and Born charges with their ground state (14 atoms, 60 k-points, further k-points of its own for the field's response, spin-polarised): 2.0 min on 16 vCPUs (Intel Xeon).", "Together these used 5.1 vCPU-hours."]}}